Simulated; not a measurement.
{"formula": "TcBr3Cl", "space_group": "Cc", "property": "refractive index and optical absorption", "method": {"name": "r²SCAN+rVV10 by independent particles, moved to HSE06's gap, without excitons, local fields, phonons or spin–orbit coupling", "program": "dft", "known_error": "We have no test on magnets, and in our tests on 54 other crystals with direct gaps over 1.2 eV, it missed the refractive index measured below the gap by 3% on average."}, "notes": ["In a magnet one shift for all transitions is crude, and those within an ion's own shell, which colour many such crystals, are missing. Its magnetic order, with its orbitals, has less symmetry than the given structure, and so adds to any difference between polarisations. Domains, or warmth, would average that part out. Local fields would lower the index and the absorption most for light polarised perpendicular to its chains.", "The onsets share the error of HSE06's gap. In our one test on a magnet of a 4d or 5d metal HSE06's gap was about 2 eV wider than the measured one, and in 44 magnetic insulators of 3d metals it missed by 0.7 eV on average.", "The remaining notes are on the crystal's structure and ground state.", "Without a U, the gap in r²SCAN+rVV10 of a compound with moments on an open d shell can be several times too narrow.", "r²SCAN+rVV10 can choose the wrong magnetic order, or give one to a crystal that really has none."], "structure": {"cell": {"a": 7.279, "b": 14.551, "c": 6.308, "beta": 123.35}, "sites": [["Tc", "4a", 0, 0.0723, 0], ["Br", "4a", 0.2329, 0.061, 0.4792], ["Br", "4a", 0.2456, 0.1828, 1.0013], ["Br", "4a", 0.2637, 0.4404, 0.0209], ["Cl", "4a", 0.2705, 0.3222, 0.4973]], "relaxed_in": "r²SCAN+rVV10", "starting_structure": "a calculated one from the Alexandria database"}, "values": {"refractive_index_at_long_wavelengths": 2.33, "electronic_permittivity": 5.44, "refractive_index_at_589_nm": 2.6, "refractive_index_at_589_nm_by_polarisation": {"at 48° from a": 2.55, "at 6° from b": 2.59, "at 15° from c": 2.67}, "birefringence_at_long_wavelengths": 0.093, "birefringence_at_589_nm": 0.115, "abbe_number": null, "onset_of_direct_absorption_at_1_per_μm_eV": 2.45, "onset_above_band_gap_eV": 0.05, "onset_of_direct_absorption_at_10_per_μm_eV": 2.66, "direct_absorption_at_589_nm_per_μm": 0, "efficiency_of_an_ideal_solar_cell_0.5_μm_thick_by_direct_absorption_percent": 13.5}, "ground_state": {"method": "r²SCAN+rVV10", "program": "dft", "energy_above_hull_meV_per_atom": 5, "magnetic_order": "antiferromagnetic"}, "notes_on_the_results": {"notes": ["Every transition is moved up by 0.94 eV, which makes the least direct gap 2.41 eV, as in HSE06. That is also its band gap, to within 0.02 eV.", "The transition across r²SCAN+rVV10's least direct gap is weak: its Kane energy 2|p|²/m is 0.02 eV, as a mean over polarisations. The first transition at that point whose mean Kane energy is 1 eV or more lies 2.69 eV higher.", "The polarisations' onsets lie close together: their spread, from where one reaches 1 per μm to where all do, is 0.04 eV.", "Up to 9 eV, the mean ε₂, smoothed by 0.1 eV, has 5 peaks, of which the lowest in energy and the most prominent are 3.5 at 2.9 eV, 4.9 at 3.5 eV, 5.3 at 4.3 eV and 5.7 at 5.6 eV.", "The mean index rises by 0.4287 from 656 to 486 nm, for an Abbe number of 3.7, which doesn't count, since the crystal absorbs at or near those wavelengths.", "Sunlight (AM1.5G) offers 7.5 mA/cm² above the band gap of 2.40 eV, of which a film 500 nm thick on a mirror, with no reflection at its front, absorbs 7.0. With only the radiative loss of a perfect absorber with that gap, a film's efficiency would be 13.5%."]}, "run_times": {"this_property": ["HSE06 single point with band energies (20 atoms, 18 k-points, bands at 10 k-points, spin-polarised): 89 s on 32 vCPUs (Intel Xeon).", "r²SCAN+rVV10 single point with independent-particle optics (20 atoms, 80 k-points, 20-point k-mesh for the optics, 205 bands, k·p interpolation between the k-points, spin-polarised): 2.8 min on 16 vCPUs (Intel Xeon).", "r²SCAN+rVV10 single point with independent-particle optics (20 atoms, 80 k-points, 1 k-point for the optics, 51 empty bands, spin-polarised): 2.1 min on 16 vCPUs (Intel Xeon).", "Together these used 2.1 vCPU-hours."]}}